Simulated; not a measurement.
{"formula": "Sr2Ir3PdSb4", "space_group": "P-4m2", "property": "electric field gradients and quadrupole couplings", "method": {"name": "r²SCAN", "program": "dft", "known_error": "In our tests on 74 crystals, 83 quadrupole couplings of various elements lay typically 10% from the measured ones, and within 25% four times in five, though small ones can be far off."}, "notes": ["Spin–orbit coupling is left out, which can move the gradients at and beside Ir and Sb. In our tests it moved some heavy elements' by next to nothing, and Bi's in Bi₂Se₃ by over half."], "caution": "Some of these results are doubtful; see the notes after them.", "values": {"sites": null}, "structure": {"cell": {"a": 4.655, "c": 10.369}, "sites": [["Sr", "2g", 0, 0.5, 0.2489], ["Ir", "1a", 0, 0, 0], ["Ir", "2g", 0, 0.5, 0.6196], ["Pd", "1b", 0.5, 0.5, 0], ["Sb", "1c", 0.5, 0.5, 0.5], ["Sb", "1d", 0, 0, 0.5], ["Sb", "2g", 0, 0.5, 0.8714]], "relaxed_in": "r²SCAN", "starting_structure": "a calculated one from the Alexandria database"}, "ground_state": {"method": "r²SCAN", "program": "dft", "energy_above_hull_meV_per_atom": 17, "magnetic_order": "none"}, "notes_on_the_results": {"notes": ["The gradients are for atoms at rest. Vzz is the tensor's principal value of largest size, in 10²¹ V/m², and η its asymmetry. C_Q is the size of eQVzz/h, for ¹⁹¹Ir, which has spin 3/2 and Q = +816 mb (Stone, IAEA, INDC(NDS)-0833, 2021). A site's number counts its element's sites in the structure's order. None is given as a value, since a gradient at Ir didn't settle.", "The gradient at Ir1 didn't settle, since its Vzz of about −0.23 changes by 0.14 on a coarser mesh of k-points.", "At Ir2, Vzz = −4.75 along c (towards a neighbouring Sb) and η = 0.29, so ¹⁹¹Ir has C_Q = 93.7 MHz and its NQR line at 47.5 MHz.", "By Löwdin's projections, Ir2's d orbitals hold 8.25 electrons, and dxy + dx²−y² − (dxz + dyz)/2 − dz² is −0.14, with z along the axis of Vzz. These counts move charge from anions to cations, so they compare only between sites with like neighbours, and to about 0.03 electron. A positive imbalance makes Vzz more positive, but uneven p orbitals, which aren't counted, often outweigh it.", "Vzz at other sites: Sr −1.30, Pd +4.84, Sb1 −13.2, Sb2 −13.5, Sb3 +4.37.", "At another element's site that isn't called unsure, a coarser mesh of k-points may change the gradient by up to a quarter, or by 0.04 × 10²¹ V/m² where it is small."]}, "run_times": {"this_property": ["r²SCAN single point with electric field gradients (10 atoms, 1,800 k-points, 800 eV cutoff): 1.9 min on 16 vCPUs (AMD EPYC).", "r²SCAN single point with electric field gradients (10 atoms, 784 k-points, 800 eV cutoff): 4.5 min on 4 vCPUs (AMD EPYC).", "r²SCAN single point (10 atoms, 384 k-points): 47 s on 4 vCPUs (AMD EPYC).", "Together these used 52 vCPU-minutes."]}}